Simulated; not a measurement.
{"material": "P2₁/m Ta₂Se₃(10-1) on P4/mbm Hf₃Ge₂(100)", "family": "joints between two conductors", "design": {"substrate": "Hf3Ge2", "film": "Ta2Se3", "fit": 1}, "method": "One abrupt interface between two stoichiometric slabs in vacuum, at 0 K, with the film strained to the substrate. Indices are on the axes of each space group's standard setting. Each crystal was relaxed beforehand in r²SCAN+rVV10 in VASP. The learned potential PET-MAD ranked its faces and endings, and with D3 chose the arrangement, and but for magnetic metals and some other magnets set the film's thinning and inner displacements and each slab's far face, which DFT holds as they are. r²SCAN+rVV10 in our DFT code (PAW, 480 eV, dipole correction) relaxed up to 6 Å on each side of the interface, and the same atoms of each slab alone, for up to three pairs of endings. The values are those of the pair with the highest work of separation less the cost of its two cuts, which is the potential's less what the bare slabs gain in DFT.", "check_against_measurements": {"summary": "The works were compared with published values for 30 pairs. The 6 pairs of solid elements, whose values rest on estimated surface energies, were 0.27 J/m² off (root mean square), but the 24 of a metal on a carbide, nitride or boride, mostly measured as liquid drops and then raised by 28% (the median by which the solid metals' calculated surface energies exceed their liquids' measured surface tensions), were 1.3 J/m² too high on average, and their differences hardly beat predicting none (1.15 against 1.26 J/m²). The work functions of 41 faces, nearly all of elements, were 0.31 eV off, and 0.11 eV too low on average. Works between other compounds, and the distance, are unchecked. About a fifth of the library was added after this comparison: most of its magnets, ordered alloys and semimetals, every crystal of over 24 atoms, and those with Pr, Nd or a noble gas.", "properties": {"work of separation": {"bar": "missed, with an error in a change of 1.18 J/m², against a bar of 0.45 and 1.44 for predicting no change", "least_change_taken_as_resolved": "1.45 J/m²"}, "contact potential": {"bar": "missed, with an error in a change of 0.41 eV, against a bar of 0.30 and 0.82 for predicting no change", "least_change_taken_as_resolved": "0.45 eV"}}}, "warnings": ["Nothing tests how far the two crystals would react in time, or whether this interface could be grown. Other faces, endings or oxygen contents can give very different values."], "substrate": {"formula": "Hf3Ge2", "space_group": "P4/mbm", "lattice_lengths_A": [7.088, 7.088, 3.684], "face": "(100)", "cells_in_the_ending": 1, "outer_planes_before_relaxing": "Hf, HfGe at 1.1 Å, HfGe at 2.5 Å", "on_the_relaxed_bare_face": "each element's outermost atom lies at a depth of 0.0 Å for Hf and 0.7 Å for Ge", "bare_work_function_eV": 3.46}, "film": {"formula": "Ta2Se3", "space_group": "P2_1/m", "lattice_lengths_A": [6.552, 3.415, 9.216], "face": "(10-1)", "cells_in_the_ending": 1, "outer_planes_before_relaxing": "Se₂, Se at 0.5 Å, Ta at 0.8 Å, Ta₂ at 1.8 Å", "on_the_relaxed_bare_face": "each element's outermost atom lies at a depth of 0.0 Å for Se and 1.1 Å for Ta", "note": "The lattice lengths are the unstrained crystal's, and the bare levels the strained film's.", "bare_work_function_eV": 4.56}, "fit": "3 cells of Ta₂Se₃(10-1) on 4 of Hf₃Ge₂(100), with [101] along [01-2], in 104.5 Å² and 140 atoms; the film is strained by +4.0% and −1.1% in the plane and −1.1% along its normal", "values": {"work_of_separation_J_per_m2": 1.56, "shortest_distance_across_A": 2.57, "contact_potential_eV": 1.11}, "standard_errors": {}, "definitions": {"work_of_separation_J_per_m2": "The energy to part the interface into two relaxed slabs, with the film still strained.", "shortest_distance_across_A": "The shortest distance between an atom of the substrate and one of the film.", "contact_potential_eV": "The film's work function less the substrate's, on the bare faces that join."}, "search": ["the learned potential PET-MAD, with D3's dispersion, relaxed 32 placings of 2 pairs of endings, and has a work of separation of 1.70 J/m² for this one", "Hf₃Ge₂ ends, before relaxing and in one cell of its face, in Hf, HfGe at 1.1 Å, HfGe at 2.5 Å", "Ta₂Se₃ ends, before relaxing and in one cell of its face, in Se₂, Se at 0.5 Å, Ta at 0.8 Å, Ta₂ at 1.8 Å"], "other_endings": ["in the same DFT with Hf₃Ge₂ ending in HfGe, HfGe at 1.6 Å, Hf at 2.6 Å, which ranks 0.71 J/m² behind: contact potential +0.41 eV and work of separation 0.85 J/m², with a bare work function of 4.15 eV for Hf₃Ge₂ and Se–Ge nearest across (its joined cell's furthest atom, of Ta, moved 0.33 Å)"], "bonding": "shortest distance across 2.57 Å (Se–Hf, the film's atom first); contacts within 1.17 times their covalent radii and 0.7 Å of both atoms' shortest: Se–Hf 13.4 per nm² at 2.57–3.08 Å, Ta–Hf 2.9 per nm² at 3.09–3.12 Å, Ta–Ge 1.0 per nm² at 3.24 Å", "structure": {"cell_A": [[7.368, 7.088, 0.0], [-7.368, 7.088, 0.0], [0.0, 0.0, 38.4]], "symbols": "Ge Hf Hf Ge Hf Ge Hf Hf Ge Hf Ge Hf Hf Ge Hf Ge Hf Hf Ge Hf Ge Hf Hf Ge Hf Ge Hf Hf Ge Hf Ge Hf Hf Ge Hf Ge Hf Hf Ge Hf Ge Hf Hf Ge Hf Ge Hf Hf Ge Hf Ge Hf Hf Ge Hf Ge Hf Hf Ge Hf Ge Hf Hf Ge Hf Ge Hf Hf Ge Hf Ge Hf Hf Ge Hf Ge Hf Hf Ge Hf Se Se Se Ta Ta Ta Ta Se Se Se Se Se Se Ta Ta Ta Ta Se Se Se Se Se Se Ta Ta Ta Ta Se Se Se Se Se Se Ta Ta Ta Ta Se Se Se Se Se Se Ta Ta Ta Ta Se Se Se Se Se Se Ta Ta Ta Ta Se Se Se", "substrate_atoms": 80, "positions_from_the_learned_potential_A": [[-3.68, 9.78, 7.05], [-1.84, 11.66, 7.49], [-1.84, 8.35, 8.45], [3.68, 6.18, 8.64], [3.69, 3.55, 9.7], [-3.68, 8.01, 10.57], [5.53, 5.89, 10.83], [-1.84, 9.43, 12.0], [3.68, 4.47, 12.28], [-3.68, 7.09, 13.2], [-3.68, 9.71, 14.13], [-1.84, 11.84, 14.41], [-1.85, 8.31, 15.56], [3.69, 6.18, 15.8], [3.65, 3.55, 16.66], [-3.68, 8.09, 17.72], [5.49, 5.92, 17.95], [-1.8, 9.59, 19.02], [3.64, 4.4, 19.19], [-3.28, 7.16, 20.28], [0.0, 2.69, 7.05], [1.84, 4.57, 7.49], [-5.53, 8.35, 8.45], [-0.0, 6.18, 8.64], [0.0, 3.55, 9.7], [0.0, 0.92, 10.57], [1.84, 5.89, 10.83], [1.84, 2.34, 12.0], [-0.0, 4.47, 12.28], [0.0, 0.0, 13.2], [-0.0, 2.62, 14.13], [1.84, 4.75, 14.41], [-5.53, 8.3, 15.58], [-0.0, 6.17, 15.79], [0.03, 3.56, 16.79], [0.02, 1.01, 17.77], [1.79, 5.9, 17.88], [1.86, 2.33, 19.43], [0.06, 4.45, 19.53], [7.14, 7.16, 20.31], [0.0, 9.78, 7.05], [1.84, 11.66, 7.49], [1.84, 8.35, 8.45], [-0.0, 13.27, 8.64], [0.0, 10.64, 9.7], [0.0, 8.01, 10.57], [-5.53, 5.89, 10.83], [1.84, 9.43, 12.0], [0.0, 11.56, 12.28], [-0.0, 7.09, 13.2], [0.0, 9.71, 14.13], [1.84, 11.84, 14.41], [1.85, 8.3, 15.55], [-0.0, 13.28, 15.84], [0.03, 10.68, 16.7], [0.02, 8.11, 17.66], [-5.51, 5.95, 17.99], [1.84, 9.61, 19.14], [-0.0, 11.61, 19.32], [-0.09, 7.09, 20.19], [3.68, 9.78, 7.05], [-1.84, 4.57, 7.49], [5.52, 8.35, 8.45], [-3.68, 6.18, 8.64], [-3.68, 3.55, 9.7], [3.68, 8.01, 10.57], [-1.84, 5.89, 10.83], [-1.84, 2.34, 12.0], [-3.68, 4.47, 12.28], [3.68, 7.09, 13.2], [3.68, 9.71, 14.13], [-1.84, 4.75, 14.41], [5.53, 8.32, 15.61], [-3.68, 6.18, 15.83], [-3.69, 3.56, 16.76], [3.62, 8.06, 17.76], [-1.79, 5.87, 17.92], [-1.91, 2.43, 19.09], [-3.66, 4.53, 19.38], [3.28, 6.82, 20.3], [-0.74, 11.92, 31.21], [2.94, 3.74, 31.35], [-5.44, 7.51, 30.92], [6.77, 7.35, 30.43], [4.39, 5.03, 29.68], [-3.63, 9.2, 29.53], [-6.04, 6.89, 28.41], [6.11, 6.68, 28.11], [-2.19, 10.49, 27.9], [1.57, 2.42, 27.8], [-6.15, 6.84, 25.49], [5.09, 5.8, 25.45], [-3.36, 9.65, 25.07], [1.44, 2.36, 24.73], [6.4, 7.21, 23.79], [-1.64, 11.2, 23.65], [-3.99, 8.94, 22.64], [0.85, 1.76, 22.18], [-0.12, 12.47, 22.16], [3.62, 4.55, 22.08], [4.17, 7.19, 31.21], [0.49, 6.1, 31.35], [-0.53, 2.78, 30.92], [4.31, 9.72, 30.43], [1.93, 7.39, 29.68], [1.28, 4.47, 29.53], [-1.13, 2.16, 28.41], [3.66, 9.04, 28.11], [2.72, 5.77, 27.9], [-0.89, 4.78, 27.8], [-1.18, 2.14, 25.48], [2.54, 8.2, 25.36], [1.62, 4.9, 24.99], [-0.92, 4.71, 24.82], [3.95, 9.59, 23.74], [3.6, 6.66, 23.64], [0.81, 4.3, 22.58], [-1.74, 4.12, 22.41], [4.98, 8.1, 21.78], [1.34, 6.84, 22.3], [1.72, 9.55, 31.21], [-1.97, 8.46, 31.35], [-2.99, 5.14, 30.92], [1.85, 12.08, 30.43], [-0.53, 9.76, 29.68], [-1.18, 6.84, 29.53], [-3.58, 4.53, 28.41], [1.2, 11.4, 28.11], [0.26, 8.13, 27.9], [-3.34, 7.15, 27.8], [-3.65, 4.47, 25.55], [0.01, 10.55, 25.48], [-0.89, 7.3, 25.15], [-3.47, 7.12, 24.87], [1.61, 11.68, 23.85], [0.77, 8.99, 23.68], [-1.63, 6.62, 22.8], [-4.21, 6.32, 22.55], [2.22, 10.1, 21.88], [-1.41, 9.11, 21.78]], "relaxed_positions_A": [[-3.68, 9.78, 7.05], [-1.84, 11.66, 7.49], [-1.84, 8.35, 8.45], [3.68, 6.18, 8.64], [3.69, 3.55, 9.7], [-3.68, 8.01, 10.57], [5.53, 5.89, 10.83], [-1.84, 9.43, 12.0], [3.68, 4.47, 12.28], [-3.68, 7.09, 13.2], [-3.68, 9.71, 14.13], [-1.84, 11.84, 14.41], [-1.85, 8.3, 15.56], [3.69, 6.17, 15.81], [3.69, 3.53, 16.68], [-3.69, 8.06, 17.73], [5.5, 5.87, 17.95], [-1.79, 9.56, 19.02], [3.63, 4.36, 19.21], [-3.32, 7.15, 20.31], [0.0, 2.69, 7.05], [1.84, 4.57, 7.49], [-5.53, 8.35, 8.45], [-0.0, 6.18, 8.64], [0.0, 3.55, 9.7], [0.0, 0.92, 10.57], [1.84, 5.89, 10.83], [1.84, 2.34, 12.0], [0.0, 4.47, 12.28], [0.0, 0.0, 13.2], [0.0, 2.62, 14.13], [1.84, 4.75, 14.41], [-5.53, 8.31, 15.58], [-0.01, 6.16, 15.8], [0.01, 3.54, 16.8], [-0.0, 0.97, 17.78], [1.81, 5.85, 17.87], [1.83, 2.3, 19.4], [0.06, 4.44, 19.53], [7.14, 7.11, 20.36], [0.0, 9.78, 7.05], [1.84, 11.66, 7.49], [1.84, 8.35, 8.45], [-0.0, 13.27, 8.64], [0.0, 10.64, 9.7], [0.0, 8.01, 10.57], [-5.53, 5.89, 10.83], [1.84, 9.43, 12.0], [0.0, 11.56, 12.28], [0.0, 7.09, 13.2], [0.0, 9.71, 14.13], [1.84, 11.84, 14.41], [1.85, 8.3, 15.55], [0.0, 13.27, 15.85], [0.04, 10.65, 16.72], [0.04, 8.05, 17.7], [-5.51, 5.9, 18.0], [1.84, 9.6, 19.19], [0.01, 11.58, 19.38], [-0.11, 7.03, 20.23], [3.68, 9.78, 7.05], [-1.84, 4.57, 7.49], [5.52, 8.35, 8.45], [-3.68, 6.18, 8.64], [-3.68, 3.55, 9.7], [3.68, 8.01, 10.57], [-1.84, 5.89, 10.83], [-1.84, 2.34, 12.0], [-3.68, 4.47, 12.28], [3.68, 7.09, 13.2], [3.68, 9.71, 14.13], [-1.84, 4.75, 14.41], [5.52, 8.32, 15.6], [-3.68, 6.17, 15.84], [-3.71, 3.54, 16.76], [3.61, 8.01, 17.78], [-1.81, 5.87, 17.94], [-1.94, 2.37, 19.11], [-3.65, 4.49, 19.4], [3.33, 6.78, 20.31], [-0.69, 11.98, 31.33], [3.0, 3.8, 31.47], [-5.39, 7.57, 31.04], [6.82, 7.42, 30.55], [4.44, 5.09, 29.8], [-3.58, 9.26, 29.65], [-5.99, 6.95, 28.52], [6.16, 6.74, 28.23], [-2.14, 10.56, 28.02], [1.62, 2.48, 27.92], [-6.1, 6.9, 25.57], [5.24, 5.83, 25.41], [-3.34, 9.65, 25.14], [1.46, 2.42, 24.75], [6.38, 7.47, 23.83], [-1.54, 11.02, 23.65], [-3.98, 8.99, 22.72], [0.9, 1.85, 22.16], [-0.09, 12.56, 22.33], [3.66, 4.59, 22.15], [4.22, 7.26, 31.33], [0.54, 6.17, 31.47], [-0.48, 2.84, 31.04], [4.36, 9.78, 30.55], [1.98, 7.46, 29.8], [1.33, 4.54, 29.65], [-1.08, 2.23, 28.52], [3.71, 9.1, 28.23], [2.77, 5.83, 28.02], [-0.84, 4.85, 27.92], [-1.12, 2.23, 25.64], [2.58, 8.27, 25.33], [1.68, 4.94, 25.07], [-0.87, 4.76, 24.87], [4.22, 9.55, 23.85], [3.66, 6.69, 23.69], [0.84, 4.37, 22.68], [-1.7, 4.2, 22.46], [4.99, 8.18, 21.75], [1.42, 6.91, 22.3], [1.77, 9.62, 31.33], [-1.92, 8.53, 31.47], [-2.93, 5.21, 31.04], [1.91, 12.14, 30.55], [-0.47, 9.82, 29.8], [-1.12, 6.9, 29.65], [-3.53, 4.59, 28.52], [1.25, 11.46, 28.23], [0.31, 8.2, 28.02], [-3.29, 7.21, 27.92], [-3.61, 4.51, 25.63], [0.09, 10.54, 25.58], [-0.88, 7.31, 25.26], [-3.45, 7.12, 24.92], [1.62, 11.67, 23.96], [0.55, 9.01, 23.65], [-1.64, 6.68, 22.9], [-4.21, 6.37, 22.6], [2.24, 10.09, 22.06], [-1.42, 9.08, 21.77]], "largest_force_eV_per_A": 0.011}, "run_times": ["structure search with the learned potential PET-MAD and D3 (140 atoms): 211 s on 16 vCPUs (AMD EPYC).", "r²SCAN+rVV10 relaxation of a slab in our DFT code, 5 runs (60 to 140 atoms): 75 to 1,050 s each on 16 vCPUs (AMD EPYC).", "r²SCAN+rVV10 single point of a slab in our DFT code, 2 runs (140 atoms): 407 to 444 s each on 60 vCPUs (Intel Xeon).", "r²SCAN+rVV10 single point of a slab in our DFT code, 3 runs (60 to 80 atoms): 102 to 250 s each on 16 vCPUs (AMD EPYC)."]}